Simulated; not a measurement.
{"formula": "SrMoO3", "space_group": "P2_1/m", "property": "electric field gradients and quadrupole couplings", "method": {"name": "r²SCAN+U (U = 2.7 eV on Mo)", "program": "dft", "known_error": "In our tests on 74 crystals, none a known magnet or with a U, 83 quadrupole couplings lay typically 10% from the measured ones, but small ones can be far off, and in four salts with nearly degenerate d orbitals Fe's Mössbauer splittings were mostly 1.6 to 3 times too large."}, "notes": ["The gradients are for atoms at rest. Vzz is the tensor's principal value of largest size. A coupling is the size of eQVzz/h, for the isotope's tabulated quadrupole moment Q (Stone, IAEA, INDC(NDS)-0833, 2021). A site's number counts its element's sites in the structure's order.", "The gradients are those of the magnetic state, whose order, uneven filling of the orbitals or slight distortion can give a site a gradient or an asymmetry that the structure's symmetry forbids. Where it makes a site's atoms differ, the largest is given. An NQR line leaves out the hyperfine field of that order, which would split it.", "The remaining notes are on the crystal's structure and ground state.", "The gap in r²SCAN+U may be too narrow, but a U on Mo or W can also open a gap in a crystal that is really a metal.", "r²SCAN+U can choose the wrong magnetic order, or give one to a crystal that really has none.", "With a U, an order of the d orbitals can distort a crystal far more than it really does."], "caution": "Some of these results are doubtful; see the notes after them.", "values": {"sites": {"Sr1": {"Vzz_1e21_V_per_m2": -5.89, "asymmetry": 0.55, "isotope": "87Sr", "quadrupole_coupling_size_MHz": 43.4, "highest_NQR_line_MHz": 7.06}, "Sr2": {"Vzz_1e21_V_per_m2": -2.92, "asymmetry": 0.17, "isotope": "87Sr", "quadrupole_coupling_size_MHz": 21.5, "highest_NQR_line_MHz": 3.58}, "Mo1": {"Vzz_1e21_V_per_m2": -9.02, "asymmetry": 0.61, "isotope": "95Mo", "quadrupole_coupling_size_MHz": 4.8, "highest_NQR_line_MHz": 1.35}, "Mo2": {"Vzz_1e21_V_per_m2": -11.8, "asymmetry": 0.4, "isotope": "95Mo", "quadrupole_coupling_size_MHz": 6.26, "highest_NQR_line_MHz": 1.82}, "O1": {"Vzz_1e21_V_per_m2": 5.36, "asymmetry": 0.31, "Vzz_axis": "along b (towards a neighbouring Mo)", "isotope": "17O", "quadrupole_coupling_size_MHz": 3.32, "highest_NQR_line_MHz": 0.978}, "O2": {"Vzz_1e21_V_per_m2": 4.82, "asymmetry": 0.97, "isotope": "17O", "quadrupole_coupling_size_MHz": 2.98, "highest_NQR_line_MHz": 0.792}, "O3": {"Vzz_1e21_V_per_m2": 4.87, "asymmetry": 0.78, "Vzz_axis": "towards a neighbouring Mo", "isotope": "17O", "quadrupole_coupling_size_MHz": 3.02, "highest_NQR_line_MHz": 0.828}, "O4": {"Vzz_1e21_V_per_m2": 2.43, "asymmetry": 0.56, "Vzz_axis": "towards a neighbouring Mo", "isotope": "17O", "quadrupole_coupling_size_MHz": 1.5, "highest_NQR_line_MHz": 0.428}}}, "structure": {"cell": {"a": 5.624, "b": 8.088, "c": 5.645, "beta": 91.39}, "sites": [["Sr", "2e", 0.0165, 0.25, 0.5027], ["Sr", "2e", 0.5165, 0.25, 0.0057], ["Mo", "2a", 0, 0, 0], ["Mo", "2d", 0.5, 0, 0.5], ["O", "2e", 0.4799, 0.25, 0.559], ["O", "2e", 0.9999, 0.25, 0.9535], ["O", "4f", 0.2294, 0.5323, 0.7208], ["O", "4f", 0.2732, 0.0204, 0.2252]], "relaxed_in": "r²SCAN+U (U = 2.7 eV on Mo)", "starting_structure": "a calculated one from the Open Quantum Materials Database"}, "ground_state": {"method": "r²SCAN+U", "program": "dft", "energy_above_hull_meV_per_atom": 5, "magnetic_order": "antiferromagnetic"}, "notes_on_the_results": {"notes": ["By Löwdin's projections, O1's p orbital along the axis of Vzz holds 1.58 electrons, and the two across it 1.72 each on average; O2's p orbital along the axis of Vzz holds 1.58 electrons, and the two across it 1.71 each on average; O3's p orbital along the axis of Vzz holds 1.58 electrons, and the two across it 1.71 each on average. These counts move charge from anions to cations, so they compare only between sites with like neighbours, and to about 0.03 electron. In our tests an imbalance of under 0.2 electron followed the gradient poorly.", "Where the asymmetry is near 1, Vzz's sign and axis say little.", "The remaining notes are on the crystal's structure and ground state.", "The crystal's relaxation began in space group Pnma with 20 atoms in the primitive cell, and didn't keep that symmetry.", "The crystal lies 5 meV per atom above another structure of this formula, one from the Materials Project in space group P-1.", "The electrons with a U may settle in several states, and this is the lowest that a search found in this cell."]}, "run_times": {"this_property": ["r²SCAN+U single point with electric field gradients (40 atoms, 90 k-points, spin-polarised): 61 s on 16 vCPUs (AMD EPYC).", "r²SCAN+U single point (40 atoms, 90 k-points, spin-polarised): 83 s on 16 vCPUs (AMD EPYC).", "Together these used 38 vCPU-minutes."]}}